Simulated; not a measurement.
{"formula": "MgCd4O5", "space_group": "I4/m", "property": "elastic stiffness", "method": {"name": "r²SCAN, from the stresses under strains of about 1% with the atoms relaxed, at 0 K", "program": "dft", "known_error": "In our tests of r²SCAN on semiconductors and insulators without moments, the bulk modulus was typically 6% from the measured one (167 crystals), and the shear modulus 4%, mostly too high (57)."}, "notes": ["The constants are the independent ones, in Voigt's notation, with x along a and y in the plane of a and b.", "The first three moduli are a polycrystal's, as Hill's means of Reuss's and Voigt's bounds, and they give the sound speeds and the Debye temperature. The hydrostatic bulk modulus is a single crystal's, in the limit of zero pressure. The minimum conductivity is Cahill's estimate of what vibrations alone would carry in the same solid fully disordered, at high temperature, and isn't the crystal's.", "An elastically stable crystal can still have unstable vibrations.", "The remaining notes are on the crystal's structure and ground state.", "The gap of an oxide of Zn, Cd, In or tetravalent Sn in r²SCAN is often half the real one."], "structure": {"cell": {"a": 7.316, "c": 4.623}, "sites": [["Mg", "2a", 0, 0, 0], ["Cd", "8h", 0.2016, 0.4023, 0], ["O", "2b", 0, 0, 0.5], ["O", "8h", 0.0878, 0.7193, 0]], "relaxed_in": "r²SCAN", "starting_structure": "a calculated one from the Alexandria database"}, "values": {"bulk_modulus_GPa": 149, "shear_modulus_GPa": 60.0, "young_modulus_GPa": 159, "poisson_ratio": 0.32, "elastically_stable": true, "elastic_constants_GPa": {"C11": 222, "C12": 111, "C13": 113, "C33": 227, "C44": 63.1, "C66": 62.9, "C16": -4.1}, "density_g_per_cm3": 7.44, "hydrostatic_bulk_modulus_GPa": 149, "bulk_modulus_bounds_GPa": [149, 149], "shear_modulus_bounds_GPa": [59.8, 60.1], "universal_anisotropy_index": 0.03, "bulk_over_shear_modulus": 2.49, "young_moduli_along_x_y_z_GPa": [147, 147, 151], "linear_compressibilities_along_x_y_z_per_TPa": [2.28, 2.28, 2.14], "longitudinal_sound_speed_km_per_s": 5.55, "transverse_sound_speed_km_per_s": 2.84, "mean_sound_speed_km_per_s": 3.18, "debye_temperature_K": 410, "minimum_lattice_thermal_conductivity_W_per_m_K": 1.2}, "ground_state": {"method": "r²SCAN", "program": "dft", "energy_above_hull_meV_per_atom": 45, "magnetic_order": "none"}, "run_times": {"this_property": ["r²SCAN relaxation in a fixed cell for the elastic constants, 4 runs (10 atoms, 384 k-points): from 14 s (4 steps) to 23 s (3 steps) on 16 vCPUs (AMD EPYC), summing to 82 s."]}}